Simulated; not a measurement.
{"formula": "CaNi2O4", "space_group": "I4_1/amd", "property": "magnetic ground state among collinear orders", "method": {"name": "r²SCAN+U (U = 2.4 eV on Ni)", "program": "dft", "known_error": "On oxides and halides with a U in our tests, it told rightly whether a magnet has a net moment or is an antiferromagnet in 158 of 184, missed measured ordered moments by 0.3 μB on average, and gave an order to 10 of 11 that really have none. Its competing phases and elements may have used any of our builds. Put on one zero, their energies agreed within 0.13 meV per atom in nine of ten, but about one magnetic run in fifty ended in another state."}, "notes": ["The moments are spins alone, and a site's is that within a sphere whose radius is about 0.4 of its atom's shortest bond.", "In our tests on oxides, the gap in r²SCAN with a U missed measured ones by 0.5 eV on average, and was about as often too wide as too narrow."], "caution": "Some of these results are doubtful; see the notes after them.", "values": {"magnetic_order": "ferromagnetic", "kind_of_order_is_decided_in_this_method": true, "net_moment_μB_per_formula_unit": 2.0, "magnetisation_T": 0.29, "site_moments_μB": {"Ni": 1.01, "O": -0.03}, "list_of_orders": [{"order": "parallel spins", "energy_meV_per_magnetic_atom": 0}, {"order": "spins opposed in none of the Ni–Ni pairs at 2.85 Å and half at 3.16 Å", "energy_meV_per_magnetic_atom": 3.3}, {"order": "spins opposed in none of the Ni–Ni pairs at 2.85 Å and all at 3.16 Å", "energy_meV_per_magnetic_atom": 3.6}, {"order": "spins opposed in half of the Ni–Ni pairs at 2.85 Å and 1/4 at 3.16 Å", "energy_meV_per_magnetic_atom": 4.5}, {"order": "spins opposed in all of the Ni–Ni pairs at 2.85 Å and half at 3.16 Å", "energy_meV_per_magnetic_atom": 7.7}]}, "structure": {"origin_choice": 2, "cell": {"a": 5.696, "c": 9.745}, "sites": [["Ca", "4a", 0, 0.75, 0.125], ["Ni", "8d", 0, 0, 0.5], ["O", "16h", 0, 0.0328, 0.2747]], "relaxed_in": "r²SCAN+U (U = 2.4 eV on Ni)", "starting_structure": "a calculated one from the Materials Project"}, "ground_state": {"method": "r²SCAN+U", "program": "dft", "energy_above_hull_meV_per_atom": 99}, "notes_on_the_results": {"notes": ["By their coarse meshes of k-points, the list's energies can be several meV off.", "In a separate calculation of its elastic constants at 0 K, a strain lowered the structure's energy, so it came out mechanically unstable. These values are for it undistorted.", "Another structure of this formula, one from the Materials Project in space group Pnma, lies 90 meV per atom below the crystal.", "This is the lowest state found from nine collinear starts. The list's distances and energies, per Ni, are from rougher runs with fewer k-points, on the structure relaxed from parallel spins. With the two compared states relaxed and with the full k-points, the best other state lies 3.0 meV per Ni higher. The gap depends on the magnetic order: on the k-points of the final runs in r²SCAN+U, an order with opposed spins at +3.0 meV per Ni has a gap about 0.4 eV wider than the given order's. The list leaves out further states, from +4.7 up.", "The electrons with a U may settle in several states, and this is the lowest that a search found in this cell."]}}